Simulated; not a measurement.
{"formula": "Y6Ni13Al4", "space_group": "Im-3m", "property": "optical response and colour of a metal", "method": {"name": "r²SCAN", "program": "dft", "known_error": "In our tests on 21 metals, its reflectance near 633 nm missed the measured one by 4 percentage points in the median, but by 19 to 28 in copper, TiN and AuAl₂, and in an earlier test by 38 in VN."}, "notes": ["The spectrum is that of independent particles, without local fields or spin–orbit coupling. The free electrons' damping isn't calculated, but taken as 0.1 eV. The transitions between bands are smeared by 0.1 eV, and their lifetimes, which would smooth peaks and dips, are left out.", "A reflectance is a flat surface's at normal incidence, and the colour is that of its mirror reflection in daylight. They and ε are means over polarisations. The film is free-standing and has that mean ε, and the sunlight is AM1.5G. The sphere is far smaller than the wavelength, and a value for a range is a mean over photon energy. The dip is the lowest clear local minimum from 390 to 750 nm, and its place is only rough.", "The lowest plasmon is taken as the first energy at which ε₁ rises through zero with an ε₂ under 2, or under 5 if that zero is sharp. The strongest peak of energy loss can lie far higher. Over 8 eV ε₁ often grazes zero, so the plasmon can be many eV wide, and another zero could have counted. Its energy hasn't been tested against measurement."], "structure": {"cell": {"a": 8.935}, "sites": [["Y", "12e", 0.2995, 0, 0], ["Ni", "2a", 0, 0, 0], ["Ni", "24h", 0, 0.3311, 0.3311], ["Al", "8c", 0.25, 0.25, 0.25]], "relaxed_in": "r²SCAN", "starting_structure": "a guess, made by putting other elements into another crystal's structure, and relaxing or resizing it with learned potentials"}, "values": {"unscreened_plasma_energy_of_free_electrons_eV": 2.72, "lowest_plasmon_eV": 13.84, "interband_onset_eV": null, "reflectance_percent": {"450 nm": 50, "550 nm": 59, "633 nm": 63, "650 nm": 63}, "permittivity_at_633_nm": {"ε1": -7.9, "ε2": 23}, "dip_in_reflectance": {"wavelength_nm": 390, "reflectance_percent": 48}, "interband_ε2": {"0.5 eV": 82, "0.75 eV": 55, "1 eV": 46, "1.25 eV": 25, "1.5 eV": 30, "2 eV": 22, "3 eV": 12, "5 eV": 6.1}, "plasmonic_quality_−ε1/ε2_at_633_nm": 0.34, "colour_CIELAB": {"L*": 81, "a*": 0, "b*": 8, "C*": 8}, "sunlight_absorbed_by_an_opaque_piece_percent": 39, "daylight_through_a_10_nm_film_percent": 24, "absorption_of_a_small_sphere_in_water_um2_per_um3": {"400 to 700 nm": 18, "700 to 1350 nm": 4.7}, "mean_interband_ε2_from_800_to_2500_nm": 45}, "ground_state": {"method": "r²SCAN", "program": "dft", "energy_above_hull_meV_per_atom": 9, "magnetic_order": "none"}, "notes_on_the_results": {"notes": ["The mean ε₁ first rises through zero at 0.75 eV, but with an ε₂ of 57 that is too damped to count as a plasmon. The lowest zero that is sharp, or has little loss, is the plasmon at 13.84 eV.", "The mean ε₂ of the transitions between bands is already over 1 at 0.3 eV, the lowest energy that is looked at, so no onset is given. A clear window, in which it stays under 1 just above the plasmon, is looked for only where the plasmon lies under 5 eV.", "The absorption of a small sphere of it in water has no strong, clear peak between 0.5 and 5 eV, but rises to 85 μm² per μm³ by 5 eV. The sphere's plasmon needs ε₁ near −3.5 and a small ε₂."]}, "run_times": {"this_property": ["r²SCAN single point with independent-particle optics (23 atoms, 6×6×6 k-mesh, 360 bands, k·p interpolation between the k-points): 2.4 min on 4 vCPUs (AMD EPYC)."]}}